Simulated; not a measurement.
{"formula": "Au5AlBi", "space_group": "P4/mmm", "property": "Mössbauer parameters", "of": {"nucleus": "197Au"}, "method": {"name": "r²SCAN", "program": "dft", "known_error": "Those of linear gold(I) were 11 to 38% too small, and those of square-planar gold(III) up to 1.9 mm/s off, most of all where the measured one is near zero."}, "notes": ["Spin–orbit coupling is left out, which can move the gradients at and beside Au and Bi. In our tests it moved some heavy elements' by next to nothing, and Bi's in Bi₂Se₃ by over half."], "values": {"sites": {"Au1": {"isomer_shift_mm_per_s": null, "quadrupole_splitting_mm_per_s": -0.87, "Vzz_1e21_V_per_m2": -8.22, "asymmetry": 0, "Vzz_axis": "along c"}, "Au2": {"isomer_shift_mm_per_s": null, "quadrupole_splitting_mm_per_s": 0.92, "Vzz_1e21_V_per_m2": 8.07, "asymmetry": 0.66, "Vzz_axis": "along c"}}}, "structure": {"cell": {"a": 4.061, "c": 8.505}, "sites": [["Au", "1a", 0, 0, 0], ["Au", "4i", 0, 0.5, 0.2345], ["Al", "1c", 0.5, 0.5, 0], ["Bi", "1b", 0, 0, 0.5]], "relaxed_in": "r²SCAN", "starting_structure": "a calculated one from the Alexandria database"}, "ground_state": {"method": "r²SCAN", "program": "dft", "energy_above_hull_meV_per_atom": 101, "magnetic_order": "none"}, "notes_on_the_results": {"notes": ["The parameters are for atoms at rest. Velocities are for the γ ray of 77.3 keV. The splitting has the sign of eQVzz, for the ground level's tabulated quadrupole moment Q of +547 mb (Stone, IAEA, INDC(NDS)-0833, 2021). A site's number counts its element's sites in the structure's order.", "At Au1 the isomer shift comes out as +0.79 mm/s.", "At Au2 the isomer shift comes out as +1.13 mm/s.", "By Löwdin's projections in the DFT code, Au1's d orbitals hold 9.69 electrons, and dxy + dx²−y² − (dxz + dyz)/2 − dz² is −0.04, with z along the axis of Vzz; Au2's d orbitals hold 9.70 electrons, and dxy + dx²−y² − (dxz + dyz)/2 − dz² is +0.01, with z along the axis of Vzz. These counts move charge from anions to cations, so they compare only between sites with like neighbours, and to about 0.03 electron. A positive imbalance makes Vzz more positive, but uneven p orbitals, which aren't counted, often outweigh it.", "The isomer shift is against a source in Pt, from the density at the nucleus by a straight line that is fitted to the measured shifts of 12 sites. It misses those by nearly a fifth of their range, so the shift isn't given as a value."]}, "run_times": {"this_property": ["r²SCAN single point with electric field gradients (7 atoms, 2,744 k-points): 39 s on 4 vCPUs (Intel Xeon).", "r²SCAN single point with electric field gradients on a coarser k-mesh as a check (7 atoms, 1,280 k-points): 39 s on 4 vCPUs (Intel Xeon).", "r²SCAN single point (7 atoms, 576 k-points): 43 s on 4 vCPUs (Intel Xeon).", "Together these used 8.1 vCPU-minutes."]}}